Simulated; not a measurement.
{"formula": "InAlP2", "space_group": "P-4m2", "property": "barrier to an ion's migration", "of": {"ion": "Al", "charge": 3, "mechanism": "vacancy", "path": "the easiest that leads in all three directions"}, "method": {"name": "r²SCAN in a supercell, on paths from nudged elastic bands in the learned potential PET-MAD", "program": "The DFT code, with UPET 0.3.1 and ASE 3.30 for the paths", "known_error": ""}, "notes": ["The barrier is the least energy, above the lowest form of one isolated vacancy, at which the hops that were found join into one network in three directions. The energy to make the vacancy, its binding to other defects, and zero-point motion are left out.", "The supercell has 64 atoms and repeats every 11.4 Å, with the crystal's lattice held. The vacancy is made by removing Al³⁺, against a uniform background charge, so no polaron goes with it. A real vacancy may take a lower charge than that.", "The potential's own figures and the size corrections come from structures that the learned potential PET-MAD relaxed and DFT didn't. The potential was trained on r²SCAN, and has no notion of charge.", "Each energy has its own size correction, for the strain between the defect and its periodic copies, which the potential finds in a cell of 256 atoms. By a sum over point charges, the charge's interaction with its copies makes the barrier too high by about 4.9 eV divided by the static permittivity, which wasn't calculated.", "The search follows a limited number of forms and hops, and can miss a lower path.", "Fixed settings of the search for hops, unless a run says otherwise: BFGS relaxes the defect's forms to 0.015 eV/Å or for 150 steps, whichever comes first. Each hop is first relaxed halfway along, in up to 5 of the roomiest ways past the atoms in between. Only hops that may bear on a barrier, and a few more, get a band, by one of those ways. Another way gets one only if its middle lies below that band's top, so a lower way can be missed. A band starts with 5 to 9 images between its ends, and has springs of 1 eV/Å² and the improved tangent. FIRE moves it to 0.3 eV/Å or for 25 steps, and then, with its top image climbing and looser limits for the others, to 0.04 eV/Å or for 80 steps. A band that passes a resting place is split there. A top image that hasn't settled is then moved on its own, by BFGS. A hop is given up if its ends relax to other places, if over 0.12 eV/Å is left on its top image, or if an atom jumps over 2.2 Å between images. In a larger cell BFGS relaxes each form and saddle to 0.01 eV/Å or for 110 steps, with a saddle kept from moving along its unstable mode, or along its band if none is found. It counts as lost there if its fastest atom's distance to one of its 4 nearest neighbours changes by over 0.3 Å. Any band still running 120 minutes into the search is stopped, and so is any relaxation at 180 minutes.", "Fixed settings of the denser bands in PET-MAD: up to 12 hops that still have no saddle, and may decide the easiest path or the barrier that was asked for, get such bands from two starts, and keep the lower. Those have 7 to 35 images between their ends, whatever number the run has set, and springs of 5 eV/Å². FIRE moves them whole for up to 250 steps, and only then do their top images climb, by BFGS. They are given up 220 minutes into the search, and in this potential the search's other two limits on time are 180 minutes longer than usual.", "Fixed settings of DFT's correction of a hop: it takes up to 10 quasi-Newton steps, which start from the potential's force constants and move no atom over 0.2 Å. They end once the next is predicted to change the energy by under 0.02 eV, or 0.06 after the last that is allowed, and that change is added. A saddle whose first forces reach 0.15 eV/Å (rms) is also tested by a step off it, if any step is left.", "The remaining notes are on the crystal's structure and ground state.", "The gap in r²SCAN is typically 20 to 30% too narrow, by our tests."], "caution": "Some of these results are doubtful; see the notes after them.", "structure": {"cell": {"a": 4.017, "c": 5.693}, "sites": [["In", "1a", 0, 0, 0], ["Al", "1c", 0.5, 0.5, 0.5], ["P", "2g", 0, 0.5, 0.2725]], "relaxed_in": "r²SCAN", "starting_structure": "a calculated one, made by putting other elements into a structure from the Materials Project or the Crystallography Open Database and relaxing it with the learned potential PET-OMat"}, "values": {"barrier_in_all_three_directions_by_its_own_sites_alone_eV": 3.35, "hops_calculated_in_DFT": [{"between": "two Al sites", "length_Å": 5.69, "direction": "along c", "saddle_above_the_lowest_form_eV": 3.35}], "neighbours_of_the_moving_ion": {"at_the_limiting_saddle": "3 P at 2.29 to 2.51 Å and 4 In at 2.96 to 3.26 Å", "nearest_other_atom_there": "P at 3.15 Å", "nearest_P_there_had_they_not_moved": "2.22 to 2.78 Å", "nearest_P_when_it_is_on_its_lattice_site": "4 at 2.39 Å"}, "size_correction_in_the_barrier_eV": -0.45, "by_the_learned_potential_alone": {"barrier_in_all_three_directions_by_its_own_sites_alone_eV": 3.43, "energies_along_the_limiting_hop_without_size_correction_eV": [0.0, 0.16, 1.42, 3.4, 3.88, 3.73, 3.88, 3.21, 1.13, 0.08, 0.0], "limiting_hop_bows_by_Å": 0.4}}, "ground_state": {"method": "r²SCAN", "program": "dft", "energy_above_hull_meV_per_atom": 14, "magnetic_order": "none"}, "notes_on_the_results": {"notes": ["Only hops between Al's own sites were tried, and the limiting one is 5.69 Å long, while In has like sites 4.02 Å from them. A path by way of those is probably lower, so this needn't be Al's real barrier. In three zinc-blende alloys, an ion's barrier by such long hops was 1.7 to 2.3 times that by short ones, at a composition where it had most of the sites.", "The path also needs 1 other kind of hop, with a lower saddle, which this calculation left to the potential. The search tries no hop longer than 6.3 Å, and the 3.35 eV hop is nearly that long, so it may have missed a lower path.", "In the potential, and before any correction for the cell's size, the limiting hop has a resting place on the way, 0.15 eV below the saddle.", "On the potential's vacancy and saddle, r²SCAN found forces of 0.10 eV/Å (rms). Relaxing them in r²SCAN moved atoms by up to 0.09 Å. That took 1 step for the vacancy and 1 step for the saddle.", "Of 3 candidate hops, the potential has a finished band for each. With no correction for the cell's size, it has the limiting hop's top at 3.88 eV. The lowest hops that this calculation left to the potential are one of 4.02 Å along a, with its top at 1.93 eV; one of 5.68 Å along ⟨110⟩, at 3.02 eV.", "No barrier is given for the easiest path, since DFT didn't settle the saddle in 10 steps from the learned potential's structure.", "The potential's own barrier is rough, as any over 3 eV is, since a potential learns few cells that are so squeezed.", "In the supercell the potential has 1.93 eV for the saddle that limits its own easiest path, and on the same structures, with no atom moved, a second potential, PET-OMat, has 1.56 eV.", "The remaining notes are on the crystal's structure and ground state.", "Another structure of this formula, one from Alexandria in space group I-42d, lies 14 meV per atom below the crystal."]}, "run_times": {"this_property": ["The learned potential PET-MAD, relaxations and nudged elastic bands for a vacancy's hops, then single points of the smaller cell in PET-OMat (63 atoms, at least 3 paths, minima and saddles relaxed again with 255 atoms): 10 min on 16 vCPUs (AMD EPYC).", "The learned potential PET-MAD, finite-difference Hessian to precondition DFT's steps, 2 runs (63 atoms): 39 to 41 s each on 4 vCPUs.", "r²SCAN single point, 4 runs (63 atoms, 1 k-point, charged cell): 20 to 24 s each on 4 vCPUs (AMD EPYC), summing to 86 s.", "Together these used 2.9 vCPU-hours."]}}